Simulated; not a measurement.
{"material": "amorphous Si₆₇Al₁₇Sr₁₆ oxide", "family": "silicate glasses and oxynitrides", "design": {"base": "Si", "second": "Al", "second_percent": 17, "third": "Sr", "third_percent": 16, "fourth": null, "fourth_percent": 0, "nitrogen": 0}, "nominal_atomic_percent": {"Al": 6.17, "O": 63.7, "Si": 24.32, "Sr": 5.81}, "method": "One cell of this glass, which learned potentials quenched from the melt and DFT then relaxed. One cell's values scatter about the glass's. Springs kept the hot anions from pairing. So fast a quench leaves more disorder than a real glass has, and the composition may really crystallise or unmix. VASP then calculated the cells in r²SCAN+rVV10 at one k-point, without spin. A cell counts as relaxed if no force is over 0.15 eV/Å. A learned potential proposes how the ions follow a strain or a field, and directions in which it slides are pinned. That can leave one cell's modulus a fifth too high. The moduli are Voigt's averages, an upper bound. Neighbours are counted within 1.32 times the cation's usual distance to its three nearest anions, and their means are over the cations. The mean bond length averages each kind of bond's median. The formation energy is from the elements' crystals and molecules, whose runs had their own cutoff and k-meshes, with no correction. The electrons' responses are plain r²SCAN's. The spectrum is of independent electrons on a finer mesh, with the empty bands raised by HSE06's shift. Tauc's line is fitted where α is 30,000 to 200,000 per cm, and no gap is given where it ends well below the cells' lowest transitions. The index is at 633 nm, from ε∞ in a finite field, with that spectrum's dispersion.", "check_against_measurements": {"summary": "Against measurements on dense films and bulk glasses of oxides and oxynitrides, this method's mean error, and its root-mean-square error in a change, were: density 1% low and 5% (45 cases); Young's modulus 18% low and 21% (29 cases); index 1% high and 3% (34 cases); dielectric constant κ 3% low and 37% (76 cases); Tauc gap 13% low and 23% (31 cases, and 1 with no value). Over amorphous materials of all sorts, they were 1% high and 2% for 50 bond lengths, and 1% high and 13% for 53 coordination numbers. No formation energy or thermal conductivity was compared.", "properties": {"density": {"bar": "met", "least_change_taken_as_resolved": "12%"}, "Young's modulus": {"bar": "missed, with an error in a change of 21% (23% among films), against a bar of 11% and 64% for predicting no change", "least_change_taken_as_resolved": "26%"}, "refractive index": {"bar": "missed, with an error in a change of 4.1% among films, against a bar of 3.5% and 19% for predicting no change", "least_change_taken_as_resolved": "7%"}, "dielectric constant κ": {"bar": "missed, with an error in a change of 37% (45% among films), against a bar of 15% and 90% for predicting no change", "least_change_taken_as_resolved": "57%"}, "Tauc gap": {"bar": "missed, with an error in a change of 23%, against a bar of 9% and 39% for predicting no change", "least_change_taken_as_resolved": "26%"}, "mean bond length": {"bar": "missed, with an error in a change of 2.7% among films, against a bar of 2% and 22% for predicting no change", "least_change_taken_as_resolved": "4%"}, "mean coordination number": {"bar": "missed, with an error in a change of 13% (15% among films), against a bar of 10% and 69% for predicting no change", "least_change_taken_as_resolved": "17%"}}}, "atoms_in_the_cell": {"Al": 6, "O": 63, "Si": 24, "Sr": 6}, "density_g_per_cm3": 2.724, "youngs_modulus_gpa": 61.594, "mean_coordination": 4.389, "mean_bond_length_angstrom": 1.875, "formation_energy_ev_per_atom": -3.099, "static_dielectric_constant": 5.699, "refractive_index": 1.533, "tauc_gap_ev": 6.643, "bulk_modulus_gpa": 37.256, "shear_modulus_gpa": 25.152, "electronic_dielectric_constant": 2.32, "hse06_gap_between_levels_at_gamma_ev": 5.38, "failures": [], "structure_from_the_learned_potential": {"cubic_cell_side_angstrom": 11.354, "positions_angstrom": {"Al": [[5.819, 0.231, 10.718], [2.329, 5.342, 3.736], [5.662, 8.571, 3.959], [9.426, 5.097, 7.649], [5.602, 5.737, 10.996], [9.774, 8.707, 4.654]], "O": [[7.078, 6.598, 10.464], [9.243, 3.603, 2.228], [10.676, 5.639, 1.757], [6.593, 9.866, 3.198], [2.867, 4.655, 8.281], [9.808, 7.671, 3.234], [5.051, 2.168, 4.443], [3.126, 5.688, 5.298], [11.259, 11.03, 1.813], [9.787, 1.844, 9.636], [5.363, 5.267, 7.884], [2.5, 10.886, 1.223], [3.593, 2.643, 6.556], [9.316, 7.333, 0.521], [2.761, 3.778, 3.003], [6.737, 1.646, 10.251], [10.865, 3.766, 0.008], [7.147, 2.365, 1.368], [8.489, 10.796, 8.325], [1.208, 3.7, 6.513], [1.607, 9.72, 3.421], [5.701, 8.639, 5.704], [4.138, 0.6, 10.837], [5.794, 4.002, 10.981], [10.958, 8.565, 5.998], [6.267, 3.999, 5.783], [5.96, 4.414, 3.176], [0.681, 5.12, 4.293], [6.982, 8.505, 0.943], [2.344, 7.004, 3.057], [2.76, 11.109, 7.971], [5.697, 0.998, 6.843], [0.425, 8.256, 8.628], [10.179, 4.708, 6.147], [9.211, 1.101, 2.68], [1.984, 2.276, 8.602], [6.093, 6.962, 3.71], [3.705, 0.163, 5.315], [7.174, 6.439, 6.382], [10.248, 4.468, 9.065], [8.289, 8.617, 5.487], [6.282, 11.051, 0.973], [10.102, 10.339, 4.054], [4.209, 6.224, 10.015], [0.274, 0.298, 7.938], [6.158, 10.34, 9.532], [1.802, 1.077, 3.161], [6.97, 8.6, 7.864], [8.359, 3.707, 10.768], [2.471, 8.283, 5.407], [0.389, 3.099, 2.301], [5.439, 6.144, 1.307], [7.854, 4.35, 7.75], [8.785, 10.183, 1.646], [7.556, 2.533, 3.988], [7.979, 5.94, 2.252], [8.395, 8.913, 10.098], [3.414, 7.087, 7.588], [1.519, 0.434, 10.305], [4.069, 9.06, 3.402], [9.855, 6.787, 7.833], [0.935, 6.405, 6.644], [2.47, 2.104, 0.903]], "Si": [[6.971, 2.968, 11.18], [7.087, 8.052, 6.33], [3.983, 5.811, 8.505], [10.642, 4.016, 1.599], [7.17, 9.92, 1.693], [6.184, 3.34, 4.331], [7.873, 7.769, 11.162], [9.41, 6.664, 2.073], [2.678, 0.716, 0.057], [1.906, 2.586, 2.365], [7.53, 9.694, 8.924], [8.261, 2.387, 2.544], [9.821, 3.325, 10.157], [2.457, 3.311, 7.471], [1.405, 10.993, 2.417], [6.631, 5.04, 6.949], [9.814, 10.977, 2.62], [6.354, 5.891, 2.576], [11.126, 7.648, 7.318], [2.571, 6.852, 6.223], [2.634, 8.418, 3.726], [0.359, 4.875, 5.813], [1.659, 0.68, 8.642], [4.495, 1.453, 5.888]], "Sr": [[4.631, 0.164, 2.97], [4.722, 10.087, 7.414], [7.736, 1.7, 7.945], [10.393, 10.897, 9.798], [11.088, 6.445, 10.231], [1.277, 10.668, 5.976]]}}, "structure_relaxed_by_dft": {"cubic_cell_side_angstrom": 11.304, "positions_angstrom": {"Al": [[5.788, 0.237, 10.635], [2.329, 5.326, 3.716], [5.646, 8.56, 3.934], [9.393, 5.111, 7.663], [5.57, 5.696, 10.959], [9.745, 8.677, 4.63]], "O": [[7.042, 6.544, 10.418], [9.193, 3.611, 2.268], [10.647, 5.611, 1.729], [6.581, 9.851, 3.181], [2.829, 4.655, 8.257], [9.785, 7.643, 3.215], [4.997, 2.154, 4.439], [3.131, 5.667, 5.273], [11.221, 10.973, 1.758], [9.735, 1.849, 9.561], [5.324, 5.229, 7.848], [2.519, 10.832, 1.208], [3.558, 2.622, 6.558], [9.293, 7.31, 0.507], [2.766, 3.766, 2.993], [6.736, 1.632, 10.174], [10.838, 3.675, 0.044], [7.104, 2.358, 1.359], [8.45, 10.738, 8.258], [1.189, 3.696, 6.483], [1.583, 9.66, 3.383], [5.666, 8.606, 5.675], [4.116, 0.634, 10.751], [5.749, 3.966, 10.913], [10.933, 8.538, 5.961], [6.288, 3.908, 5.814], [5.964, 4.395, 3.21], [0.676, 5.121, 4.27], [6.937, 8.449, 0.938], [2.329, 6.973, 3.016], [2.724, 11.085, 7.926], [5.647, 0.953, 6.824], [0.478, 8.244, 8.597], [10.113, 4.72, 6.141], [9.192, 1.1, 2.62], [1.92, 2.28, 8.591], [6.09, 6.955, 3.694], [3.639, 0.149, 5.278], [7.138, 6.386, 6.331], [10.238, 4.499, 9.072], [8.258, 8.577, 5.454], [6.246, 11.004, 0.938], [10.067, 10.302, 4.016], [4.188, 6.207, 9.988], [0.226, 0.285, 7.896], [6.114, 10.275, 9.476], [1.799, 1.059, 3.156], [6.942, 8.521, 7.832], [8.337, 3.708, 10.748], [2.472, 8.259, 5.373], [0.38, 3.071, 2.352], [5.386, 6.085, 1.32], [7.832, 4.349, 7.786], [8.753, 10.129, 1.595], [7.512, 2.461, 3.981], [7.946, 5.917, 2.216], [8.356, 8.875, 10.049], [3.411, 7.078, 7.559], [1.48, 0.414, 10.267], [4.059, 9.034, 3.362], [9.818, 6.803, 7.82], [0.939, 6.388, 6.621], [2.443, 2.096, 0.903]], "Si": [[6.946, 2.952, 11.113], [7.053, 8.002, 6.289], [3.961, 5.794, 8.477], [10.598, 3.983, 1.619], [7.135, 9.876, 1.663], [6.158, 3.296, 4.343], [7.84, 7.723, 11.104], [9.38, 6.637, 2.053], [2.661, 0.718, 0.04], [1.901, 2.571, 2.375], [7.491, 9.64, 8.866], [8.222, 2.373, 2.532], [9.793, 3.319, 10.12], [2.42, 3.302, 7.46], [1.408, 10.94, 2.39], [6.615, 5.002, 6.946], [9.78, 10.922, 2.572], [6.331, 5.863, 2.574], [11.097, 7.643, 7.297], [2.57, 6.833, 6.194], [2.628, 8.387, 3.694], [0.343, 4.876, 5.791], [1.606, 0.679, 8.607], [4.44, 1.424, 5.878]], "Sr": [[4.605, 0.185, 2.936], [4.655, 9.998, 7.398], [7.735, 1.686, 7.839], [10.315, 10.842, 9.777], [11.147, 6.451, 10.234], [1.242, 10.639, 5.921]]}}, "run_times": ["melt and quench on the learned potential PET-MAD-S 1.6 (with VASP's single points, to correct its pressure), 6 runs (97 to 99 atoms): 6,977 to 10,172 s each on 4 vCPUs (AMD EPYC).", "r²SCAN+rVV10 relaxation in VASP, 6 runs (97 to 99 atoms): 392 to 991 s each on 16 vCPUs (AMD EPYC, Intel Xeon).", "r²SCAN response to a field in VASP, 4 runs (97 to 99 atoms): 930 to 2,664 s each on 16 vCPUs (AMD EPYC).", "r²SCAN response to a field in VASP (again, by damped steps, as the Born charges had missed their sum rule) (99 atoms): 2,904 s on 16 vCPUs (AMD EPYC).", "r²SCAN+rVV10 force constants in VASP, 4 runs (97 to 99 atoms): 258 to 625 s each on 16 vCPUs (AMD EPYC, Intel Xeon).", "r²SCAN+rVV10 elastic constants in VASP, 6 runs (97 to 99 atoms): 837 to 1,221 s each on 16 vCPUs (AMD EPYC).", "HSE06 levels in VASP, 4 runs (97 to 99 atoms): 143 to 216 s each on 16 vCPUs (AMD EPYC, Intel Xeon).", "r²SCAN optical spectrum in VASP, 4 runs (97 to 99 atoms): 229 to 742 s each on 16 vCPUs (AMD EPYC)."]}